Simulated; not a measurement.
{"formula": "La2CoO4", "space_group": "I4/mmm", "property": "refractive index and optical absorption", "method": {"name": "r²SCAN+U by independent particles, moved to HSE06's gap, without excitons, local fields, phonons or spin–orbit coupling", "program": "dft", "known_error": "We have no test on magnets, and in our tests on 54 other crystals with direct gaps over 1.2 eV, it missed the refractive index measured below the gap by 3% on average."}, "notes": ["In a magnet one shift for all transitions is crude, and those within an ion's own shell, which colour many such crystals, are missing. r²SCAN+U misplaces the f levels of La, so the transitions from or to them are unreliable.", "The onsets share the error of HSE06's gap. In our tests on 44 magnetic insulators of 3d metals, HSE06 missed the measured gap, mostly an edge of absorption, by 0.7 eV on average, and was usually too wide.", "The remaining notes are on the crystal's structure and ground state.", "A real form can lie above another if it is made at high pressure or temperature. DFT can also misrank two forms, as r²SCAN puts rutile above anatase, and hcp Co above bcc.", "In our tests on oxides, the gap in r²SCAN with a U missed measured ones by 0.5 eV on average, and was about as often too wide as too narrow.", "r²SCAN+U can choose the wrong magnetic order, or give one to a crystal that really has none."], "caution": "The crystal's structure or ground state is in some doubt; see the notes after the results.", "structure": {"cell": {"a": 3.885, "c": 12.712}, "sites": [["La", "4e", 0, 0, 0.3623], ["Co", "2a", 0, 0, 0], ["O", "4c", 0, 0.5, 0], ["O", "4e", 0, 0, 0.1811]], "relaxed_in": "r²SCAN+U (U = 2.3 eV on Co)", "starting_structure": "a calculated one from the Materials Project"}, "values": {"refractive_index_at_long_wavelengths": 2.18, "electronic_permittivity": 4.76, "refractive_index_at_589_nm": 2.25, "refractive_index_at_589_nm_by_polarisation": {"across c": 2.23, "along c": 2.28}, "birefringence_at_long_wavelengths": 0.059, "birefringence_at_589_nm": 0.055, "abbe_number": null, "onset_of_direct_absorption_at_1_per_μm_eV": 3.42, "onset_above_band_gap_eV": 1.22, "onset_of_direct_absorption_at_10_per_μm_eV": 4.42, "direct_absorption_at_589_nm_per_μm": 0, "efficiency_of_an_ideal_solar_cell_0.5_μm_thick_by_direct_absorption_percent": 2.0}, "ground_state": {"method": "r²SCAN+U", "program": "dft", "energy_above_hull_meV_per_atom": 26, "magnetic_order": "antiferromagnetic"}, "notes_on_the_results": {"notes": ["Every transition is moved up by 0.67 eV, which makes the least direct gap 2.21 eV, as in HSE06. That is also its band gap.", "The transition across r²SCAN+U's least direct gap is forbidden or nearly so: its Kane energy 2|p|²/m is under 0.01 eV. No transition at that point up to 3.0 eV higher has a mean Kane energy of 1 eV.", "Direct absorption that is under 1 per μm, but can still matter in a thick piece, begins at the least direct gap of 2.21 eV.", "Some polarisation reaches 1 per μm at 3.41 eV, and at 3.71 eV all of them do, a spread of 0.29 eV. By axis, it is first reached at 3.42 eV across c and 3.71 eV along c.", "Up to 9 eV, the mean ε₂, smoothed, has peaks of 2.7 at 5.3 eV, 6.2 at 6.8 eV and 6.3 at 7.5 eV.", "The mean index rises by 0.0523 from 656 to 486 nm, for an Abbe number of 23.9, which doesn't count, since the crystal absorbs at or near those wavelengths.", "Sunlight (AM1.5G) offers 10.5 mA/cm² above the band gap of 2.21 eV, of which a film 500 nm thick on a mirror, with no reflection at its front, absorbs 1.2. With only the radiative loss of a perfect absorber with that gap, a film's efficiency would be 2.0%.", "The remaining notes are on the crystal's structure and ground state.", "Another structure of this formula, one from the Materials Project in space group Cmce, lies 13 meV per atom below the crystal."]}, "run_times": {"this_property": ["HSE06 single point with band energies (14 atoms, 36 k-points, bands at 3 k-points, spin-polarised): 28 s on 16 vCPUs (AMD EPYC).", "r²SCAN+U single point with independent-particle optics, 2 runs (14 atoms, 200 k-points, spin-polarised): 32 s (1 k-point for the optics, 79 empty bands) and 22 min (100 empty bands) on 16 vCPUs (AMD EPYC).", "Together these used 6.1 vCPU-hours."]}}